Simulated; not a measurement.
{"formula": "CdMnCr4S8", "space_group": "F-43m", "property": "electric field gradients and quadrupole couplings", "method": {"name": "r²SCAN", "program": "dft", "known_error": "In our tests on 74 crystals, none a known magnet or with a U, 83 quadrupole couplings lay typically 10% from the measured ones, but small ones can be far off, and in four salts with nearly degenerate d orbitals Fe's Mössbauer splittings were mostly 1.6 to 3 times too large."}, "notes": ["The gradients are for atoms at rest. Vzz is the tensor's principal value of largest size. A coupling is the size of eQVzz/h, for the isotope's tabulated quadrupole moment Q (Stone, IAEA, INDC(NDS)-0833, 2021). A site's number counts its element's sites in the structure's order.", "The gradients are those of the magnetic state, whose order, uneven filling of the orbitals or slight distortion can give a site a gradient or an asymmetry that the structure's symmetry forbids. Where it makes a site's atoms differ, the largest is given. An NQR line leaves out the hyperfine field of that order, which would split it.", "The remaining notes are on the crystal's structure and ground state.", "r²SCAN can choose the wrong magnetic order, or give one to a crystal that really has none."], "caution": "The crystal's structure or ground state is in some doubt; see the notes after the results.", "structure": {"cell": {"a": 10.188}, "sites": [["Cd", "4a", 0, 0, 0], ["Mn", "4c", 0.25, 0.25, 0.25], ["Cr", "16e", 0.6245, 0.6245, 0.6245], ["S", "16e", 0.3863, 0.3863, 0.3863], ["S", "16e", 0.8597, 0.8597, 0.8597]], "relaxed_in": "r²SCAN", "starting_structure": "a calculated one from the Materials Project"}, "values": {"sites": {"Cd": {"Vzz_1e21_V_per_m2": 0.0}, "Mn": {"Vzz_1e21_V_per_m2": 0.0}, "Cr": {"Vzz_1e21_V_per_m2": -1.08, "asymmetry": 0.0, "isotope": "53Cr", "quadrupole_coupling_size_MHz": 3.92, "highest_NQR_line_MHz": 1.96}, "S1": {"Vzz_1e21_V_per_m2": 0.5, "asymmetry": 0.0, "Vzz_axis": "along ⟨111⟩ (towards a neighbouring Mn)", "isotope": "33S", "quadrupole_coupling_size_MHz": 0.842, "highest_NQR_line_MHz": 0.421}, "S2": {"Vzz_1e21_V_per_m2": 2.06, "asymmetry": 0.0, "Vzz_axis": "along ⟨111⟩ (towards a neighbouring Cd)", "isotope": "33S", "quadrupole_coupling_size_MHz": 3.46, "highest_NQR_line_MHz": 1.73}}}, "ground_state": {"method": "r²SCAN", "program": "dft", "energy_above_hull_meV_per_atom": 3, "magnetic_order": "ferrimagnetic"}, "notes_on_the_results": {"notes": ["By Löwdin's projections, S1's p orbital along the axis of Vzz holds 1.62 electrons, and the two across it 1.62 each on average; S2's p orbital along the axis of Vzz holds 1.63 electrons, and the two across it 1.61 each on average. These counts move charge from anions to cations, so they compare only between sites with like neighbours, and to about 0.03 electron. In our tests an imbalance of under 0.2 electron followed the gradient poorly.", "The remaining notes are on the crystal's structure and ground state.", "Without a U, the gap in r²SCAN of a compound with moments on an open d shell can be several times too narrow."]}, "run_times": {"this_property": ["r²SCAN single point with electric field gradients (14 atoms, 5×5×5 k-mesh, spin-polarised): 67 s on 4 vCPUs (Intel Xeon).", "r²SCAN single point (14 atoms, 5×5×5 k-mesh, spin-polarised): 72 s on 4 vCPUs (Intel Xeon).", "Together these used 9.3 vCPU-minutes."]}}